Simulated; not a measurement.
{"formula": "Rb3KAu2As2", "space_group": "Pm", "property": "effective masses", "method": {"name": "r²SCAN+rVV10 without spin–orbit coupling or phonons, as the bare bands' conductivity masses, averaged over each edge's carriers at 300 K", "program": "The DFT code and BoltzTraP2 26.3.1", "known_error": "In our tests against HSE06 with spin–orbit coupling, r²SCAN's mean masses were 8% off for the electrons of 12 semiconductors and 13% off for the holes of nine, which were mostly too light."}, "notes": ["A carrier's mass is the harmonic mean over directions.", "The distance to the next band is the least at one k-point, among the states within 0.1 eV of the edge.", "Spin–orbit coupling on its heavy atoms can change the masses markedly.", "The remaining notes are on the crystal's structure and ground state.", "The gap in r²SCAN+rVV10 is typically 20 to 30% too narrow, by our tests."], "values": {"electron_mass_mₑ": 0.35, "electron_masses_by_direction_mₑ": {"along b": 0.18, "at 14° from [10−1]": 0.59, "at 12° from [101]": 0.82}, "electron_density_of_states_mass_mₑ": 0.42, "effective_density_of_conduction_states_at_300_K_per_cm3": 6.9e+18, "conduction_bottom_at": "Γ", "distance_to_the_next_conduction_band_eV": 0.45, "hole_mass_mₑ": 2.4, "hole_masses_by_direction_mₑ": {"at 14° from [101]": 1.6, "at 12° from [10−1]": 2.9, "along b": 3.5}, "hole_density_of_states_mass_mₑ": 2.4, "effective_density_of_valence_states_at_300_K_per_cm3": 9.3e+19, "valence_top_at": "Γ", "distance_to_the_next_valence_band_eV": 0.61}, "structure": {"cell": {"a": 6.307, "b": 6.302, "c": 6.504, "beta": 106.22}, "sites": [["Rb", "1a", 0, 0, 0], ["Rb", "1a", 0.3486, 0, 0.6633], ["Rb", "1b", 0.0581, 0.5, 0.3458], ["K", "1b", 0.7106, 0.5, 0.6796], ["Au", "2c", 0.5289, 0.2503, 0.1771], ["As", "1a", 0.7772, 0, 0.4328], ["As", "1b", 0.2882, 0.5, 0.9138]], "relaxed_in": "r²SCAN+rVV10", "starting_structure": "a calculated one from the Open Quantum Materials Database"}, "ground_state": {"method": "r²SCAN+rVV10", "program": "dft", "energy_above_hull_meV_per_atom": 3, "magnetic_order": "none"}, "run_times": {"this_property": ["r²SCAN+rVV10 single point with band energies, 5 runs (8 atoms, 36 k-points): from 11 s to 41 s (both of those: bands at 320 k-points) on 16 vCPUs, summing to 2.2 min.", "r²SCAN+rVV10 single point with band energies (8 atoms, 36 k-points, bands at 21 k-points): 17 s on 4 vCPUs (Intel Xeon).", "BoltzTraP2, band interpolation and Boltzmann transport (8 atoms, 4 bands, 607 irreducible k-points): 26 s on 4 vCPUs (Intel Xeon).", "Together these used 38 vCPU-minutes."]}}